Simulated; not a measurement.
{"formula": "Cs3Sc3ZrS8", "space_group": "R-3m", "property": "effective masses", "method": {"name": "r²SCAN+rVV10 without spin–orbit coupling or phonons, as the bare bands' conductivity masses, averaged over each edge's carriers at 300 K", "program": "The DFT code and BoltzTraP2 26.3.1", "known_error": "In our tests against HSE06 with spin–orbit coupling, r²SCAN's mean masses were 8% off for the electrons of 12 semiconductors and 13% off for the holes of nine, which were mostly too light."}, "notes": ["A carrier's mass is the harmonic mean over directions.", "The distance to the next band is the least at one k-point, among the states within 0.1 eV of the edge.", "Spin–orbit coupling splits a degenerate valence top, and can make the holes' density-of-states mass lighter.", "The remaining notes are on the crystal's structure and ground state.", "The gap in r²SCAN+rVV10 is typically 20 to 30% too narrow, by our tests."], "values": {"electron_mass_mₑ": 0.65, "electron_masses_by_direction_mₑ": {"in the ab plane": 0.6, "along c": 0.79}, "electron_density_of_states_mass_mₑ": 0.63, "effective_density_of_conduction_states_at_300_K_per_cm3": 1.2e+19, "conduction_bottom_at": "Γ", "distance_to_the_next_conduction_band_eV": 0.24, "hole_mass_mₑ": 0.74, "hole_masses_by_direction_mₑ": {"in the ab plane": 0.5, "along c": 21}, "hole_density_of_states_mass_mₑ": 2.0, "effective_density_of_valence_states_at_300_K_per_cm3": 7.3e+19, "valence_top_at": "Γ", "distance_to_the_next_valence_band_eV": 0.0}, "structure": {"cell": {"a": 7.566, "c": 24.239}, "sites": [["Cs", "9d", 0.5, 0, 0.5], ["Sc", "9e", 0.5, 0, 0], ["Zr", "3a", 0, 0, 0], ["S", "6c", 0, 0, 0.2759], ["S", "18h", 0.1657, 0.8343, 0.0581]], "relaxed_in": "r²SCAN+rVV10", "starting_structure": "a calculated one from the Alexandria database"}, "ground_state": {"method": "r²SCAN+rVV10", "program": "dft", "energy_above_hull_meV_per_atom": 10, "magnetic_order": "none"}, "notes_on_the_results": {"notes": ["Two bands meet at the valence top, to within 5 meV."]}, "run_times": {"this_property": ["r²SCAN+rVV10 single point with band energies, 6 runs (15 atoms, 25 k-points): from 8 s (bands at 28 k-points) to 44 s (bands at 320 k-points) on 16 vCPUs, summing to 2.0 min.", "BoltzTraP2, band interpolation and Boltzmann transport (15 atoms, 6 bands, 321 irreducible k-points): 13 s on 4 vCPUs (AMD EPYC).", "Together these used 33 vCPU-minutes."]}}